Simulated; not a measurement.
{"formula": "YIr2", "space_group": "Fd-3m", "property": "relaxed structure and ground state", "method": {"name": "r²SCAN+rVV10", "program": "dft", "spin_orbit_shift_from": {"band gap": "r²SCAN+rVV10+SOC", "formation energy": "r²SCAN+rVV10+SOC"}, "in_general": "The crystal is relaxed with density functional theory in a plane-wave PAW code, using r²SCAN+rVV10, with spin. That is r²SCAN, a meta-GGA functional, with the nonlocal rVV10 term for dispersion forces. DFT starts from a learned potential's guess (PET-MAD or PET-OMat) where that lies near the starting structure, and from the starting structure too where the guess goes far. A few collinear magnetic orders are tried wherever a moment survives, and the relaxation keeps the starting symmetry unless such an order lowers it. All this is at 0 K, for perfectly ordered crystals, without zero-point energy, spin–orbit coupling or a Hubbard U."}, "structure": {"origin_choice": 2, "cell": {"a": 7.515}, "sites": [["Y", "8a", 0.125, 0.125, 0.125], ["Ir", "16d", 0.5, 0.5, 0.5]], "relaxed_in": "r²SCAN+rVV10", "starting_structure": "a measured one from the Crystallography Open Database", "before_relaxation": {"space_group": "Fd-3m", "origin_choice": 2, "cell": {"a": 7.5}, "sites": [["Y", "8a", 0.125, 0.125, 0.125], ["Ir", "16d", 0.5, 0.5, 0.5]]}}, "values": {"volume_Å3_per_atom": 17.68, "density_g_per_cm3": 14.82, "formation_energy_eV_per_atom": -0.852, "cohesive_energy_eV_per_atom": 7.36, "band_gap_eV": 0.0, "formation_energy_with_spin_orbit_eV_per_atom": -0.861, "band_gap_with_spin_orbit_eV": 0.0, "magnetic_order": "none"}, "measured": ["Measured at an unlisted temperature: a = 7.500 Å (Compton and Matthias, Acta Crystallographica 12, 651, 1959; COD 2310885). The relaxed volume is 0.6% larger."], "notes_on_the_results": {"notes": ["Relaxed YIr₂: space group Fd-3m, 6 atoms in the primitive cell, 17.68 Å³ per atom, 14.82 g/cm³", "Neighbours: Y has 12 Ir at 3.12 Å and 4 Y at 3.25 Å. Ir has 6 Ir at 2.66 Å and 6 Y at 3.12 Å [icosahedron].", "Formation energy: −0.852 eV per atom, from hcp Y (space group P6_3/mmc, ferromagnetic in r²SCAN+rVV10, unlike the real metal; the moments lower it by about 40 meV per atom) and fcc Ir (space group Fm-3m).", "Cohesive energy: 7.36 eV per atom, from free atoms. The elements' own are Y 4.34, Ir 7.60. The calculated values leave out spin–orbit coupling, which lowers the cohesive energy of this crystal by 0.49 eV per atom, to 6.87. That estimate combines the change in its formation energy with those in the elements' own cohesive energies.", "Magnetism: no moments. No lower state came from starting with parallel spins.", "Band gap (r²SCAN+rVV10): none, so it is a metal. The density of states at the Fermi level, averaged over about 0.1 eV, is 0.52 per eV per atom.", "In r²SCAN+rVV10 it is a metal with spin–orbit coupling and without it. The coupling raises the density of states at the Fermi level by 0.21 per eV per atom, to 0.73.", "In r²SCAN+rVV10 the coupling lowers the formation energy by 0.009 eV per atom, to −0.861."]}, "run_times": {"this_calculation": ["r²SCAN+rVV10 single point, 5 runs (6 atoms): from 5 s (7×7×7 k-mesh, light settings) to 11 s (7×7×7 k-mesh, spin-polarised, light settings) on 4 vCPUs (AMD EPYC), summing to 38 s.", "r²SCAN+rVV10 relaxation (6 atoms, 7×7×7 k-mesh, 5 steps): 7 s on 4 vCPUs (AMD EPYC).", "r²SCAN+rVV10 single point with band energies (6 atoms, 432 k-points, bands at 83 k-points): 9 s on 4 vCPUs (AMD EPYC).", "r²SCAN+rVV10 single point with density of states (6 atoms, 6×6×6 k-mesh, 12×12×12 k-mesh for the density of states): 10 s on 4 vCPUs (AMD EPYC).", "r²SCAN+rVV10+SOC single point with density of states (6 atoms, 6×6×6 k-mesh, 12×12×12 k-mesh for the density of states): 10 s on 16 vCPUs (Intel Xeon).", "Together these used 6.9 vCPU-minutes."]}}